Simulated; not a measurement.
{"material": "amorphous SiO₂/largely crystalline HfO₂ with an oxide layer of 75% W and 25% Ge", "family": "dipole layers between amorphous silica and largely crystalline hafnia", "design": {"dopant": "W", "codopant": "Ge", "share": 25}, "added_cations_1e14_per_cm2": {"Ge": 1.81, "W": 5.44}, "method": "Learned potentials made this structure. NEP89 quenched the two films, and PET-MAD relaxed them, and then, with every mass set to 25 u, melted the middle of the stack at 5000 K, held it at 3200 K for 4.5 ps, cooled it to 1400 K in 9 ps and then to 100 K, and relaxed it. r²SCAN at 500 eV (PAW, Γ point, dipole correction) then relaxed it for up to 12 steps, towards 0.12 eV/Å. Atoms tagged 0 stayed where the potentials put them, and those tagged 2 moved as one body. The undoped stacks' and crystalline oxides' values were calculated beforehand in the DFT code, with the same PAW files. A threshold shift is the vacuum step of a blank, which is the same stack with a layer of HfO₂, less this stack's.", "check_against_measurements": "This method missed its check: for six elements, differences between mean shifts were 0.32 V off, where 0.25 was allowed and predicting no change gives 0.44. That supports a large change's direction, and not its size. The other quantities are unchecked. No measured shift was compared for Ge. No measured shift was compared for W.", "limits": "There is no silicon channel, gate metal or fixed charge, and the layer was put at the interface by hand. The potentials have no explicit long-range electrostatics. PET-MAD's energies favour large dipoles more than r²SCAN's do, so it probably exaggerates differences between layers. The slab's free faces can set its gap. The melt's height is fixed by an assumed volume for each oxide, which the added thickness mostly repeats.", "note": "This is one small glass. Its step scatters from glass to glass by 0.6 to 1.2 V, depending on the layer, so only the mean of many is a prediction. A state's shares are as the DFT code divides it among the atoms, and another division would give other shares.", "zero_of_the_shifts": "The blank only adds HfO₂ to HfO₂, which should shift nothing, yet its vacuum step lies 0.26 ± 0.05 V from that of the stack with no layer, for an unknown cause. So the zero of these shifts is unsure by about that much, and those from the blank were mostly more negative than the measured ones.", "threshold_shift_of_all_cells_V": {"mean": -0.291, "standard_error": 0.09, "cells": 120, "mean_from_the_stack_with_no_layer": -0.028}, "r2SCAN": {"vacuum_step_hafnia_less_silica_eV": -0.981, "slab_gap_eV": 2.496, "highest_filled_state_shares": {"O": 0.95, "Si": 0.0, "Hf": 0.05, "W": 0.0, "Ge": 0.0}, "lowest_empty_state_shares": {"O": 0.39, "Si": 0.0, "Hf": 0.04, "W": 0.57, "Ge": 0.0}, "threshold_shift_V": -0.37, "largest_force_left_eV_per_angstrom": 0.095, "dopants": {"Ge": {"effective_coordination_number": 3.93, "oxygen_bond_angstrom": 1.746, "share_of_its_oxygens_on_Si": 0.29, "share_of_its_oxygens_on_Hf": 0.29}, "W": {"effective_coordination_number": 4.53, "oxygen_bond_angstrom": 1.829, "share_of_its_oxygens_on_Si": 0.23, "share_of_its_oxygens_on_Hf": 0.5}}, "Si_O_Si_bridges": 43, "oxygens_on_one_Si": 10, "O_O_bonds": 0}, "structure_from_the_learned_potentials": {"cell_angstrom": [10.5, 10.5, 30.0], "elements": "O O O O Si O O Si O Si O Si O O O O O Si Si O O Si Si Si O Si O O O Si O O O Si Si O O O Si O Si O O Si O Si O O Si O O O O O Si O O O O O O Si O Si Si O O O Si O O Si O O Hf O O O O O Hf O Hf Hf O O O Hf Hf O Hf Hf O O Hf Hf O O O O O O O O O Hf O O Hf Hf O O O O O O O Hf O O O Hf Hf Hf O Hf Hf O O O Hf O O O Hf O O O Hf O Hf O Hf O W O O O O O O W O W Ge O O O O O O O O O O O W Ge O W O W O O", "tags": "111010101100111010101010011111110101000001110000000000011001110011110001112212122212112122222111111122121221212212112121112111222212211221112122111111111111111111111111111111", "positions_angstrom": [[2.454, 5.334, 11.411], [7.76, 8.352, 9.491], [7.039, 2.431, 12.144], [5.884, 2.443, 5.401], [0.467, 1.872, 11.418], [0.564, 1.267, 5.316], [9.318, 0.326, 14.091], [8.22, 1.629, 8.201], [8.939, 6.091, 9.222], [2.945, 5.98, 10.027], [4.979, 0.571, 7.166], [3.121, 4.092, 7.583], [5.424, 3.087, 10.381], [0.525, 9.145, 9.785], [0.656, 8.136, 12.269], [8.508, 2.124, 5.161], [9.087, 9.561, 11.469], [9.2, 8.319, 5.778], [1.605, 8.348, 8.892], [8.0, 7.351, 5.172], [4.461, 0.971, 11.988], [5.835, 0.018, 8.419], [7.887, 8.524, 11.085], [1.862, 1.843, 8.678], [3.276, 1.653, 5.532], [4.319, 8.029, 8.854], [8.047, 2.168, 9.73], [3.302, 4.821, 8.989], [10.178, 5.081, 11.256], [1.057, 4.782, 12.041], [7.58, 4.587, 10.772], [1.685, 6.831, 9.462], [7.012, 6.582, 7.449], [8.756, 5.689, 10.785], [3.934, 6.487, 6.07], [3.067, 9.028, 9.135], [9.583, 1.3, 7.398], [5.411, 6.386, 5.376], [4.66, 1.943, 6.35], [0.157, 7.94, 5.129], [6.974, 6.236, 5.848], [9.499, 2.039, 12.095], [3.148, 1.827, 9.71], [7.045, 3.086, 10.669], [1.915, 0.639, 7.586], [9.534, 1.0, 5.794], [1.792, 3.168, 7.715], [2.84, 7.321, 5.211], [8.152, 7.243, 8.409], [7.395, 0.229, 8.013], [2.162, 9.77, 5.325], [4.149, 7.168, 7.512], [7.429, 4.682, 5.529], [3.195, 5.057, 6.296], [1.643, 8.293, 5.708], [1.889, 2.019, 18.184], [4.262, 6.96, 10.097], [9.048, 9.944, 5.527], [7.467, 2.858, 7.443], [8.296, 7.032, 11.609], [5.526, 0.67, 9.804], [10.263, 10.319, 15.287], [4.41, 3.12, 7.44], [1.981, 0.748, 5.941], [4.545, 1.712, 10.516], [0.622, 1.914, 9.772], [5.579, 8.943, 8.563], [0.903, 0.334, 11.807], [7.337, 3.072, 5.835], [9.196, 7.953, 7.381], [1.437, 8.235, 7.305], [0.204, 9.428, 11.361], [4.274, 8.513, 21.213], [0.55, 7.048, 21.212], [2.222, 0.494, 24.444], [0.47, 6.893, 24.868], [8.519, 4.934, 16.374], [2.226, 9.741, 22.859], [6.659, 10.026, 16.503], [5.723, 9.748, 22.856], [9.221, 0.495, 24.441], [5.723, 7.221, 23.057], [5.47, 6.898, 20.7], [5.722, 0.498, 24.44], [4.63, 3.496, 18.572], [9.943, 8.675, 19.275], [5.722, 1.971, 23.05], [4.744, 9.978, 19.904], [7.473, 8.335, 23.339], [7.473, 4.452, 24.813], [5.722, 5.747, 24.444], [0.474, 3.08, 23.342], [3.974, 4.452, 24.816], [0.81, 9.326, 14.51], [7.778, 5.186, 18.314], [6.344, 8.143, 17.339], [9.191, 5.414, 19.995], [6.368, 5.12, 19.913], [3.76, 5.902, 20.929], [8.553, 0.963, 17.856], [0.472, 4.45, 24.813], [9.223, 7.216, 23.047], [7.356, 7.775, 21.2], [7.476, 6.895, 24.866], [5.181, 7.817, 18.973], [7.473, 3.085, 23.339], [2.222, 7.213, 23.053], [4.647, 8.026, 16.288], [3.971, 8.333, 23.343], [2.787, 0.514, 16.991], [7.473, 9.702, 24.814], [0.471, 9.7, 24.81], [4.437, 10.499, 17.953], [2.222, 1.963, 23.052], [1.237, 6.556, 17.808], [6.758, 9.672, 18.997], [3.97, 6.893, 24.871], [5.586, 3.277, 20.383], [9.224, 1.966, 23.052], [7.883, 5.302, 13.659], [3.768, 3.038, 21.176], [9.309, 3.465, 20.577], [3.972, 3.084, 23.341], [2.09, 2.159, 20.198], [3.082, 0.51, 20.272], [9.164, 7.36, 20.463], [2.222, 5.744, 24.445], [5.722, 4.499, 22.858], [3.972, 1.643, 24.868], [3.974, 9.702, 24.817], [0.107, 8.325, 17.502], [7.471, 1.645, 24.865], [9.22, 9.744, 22.856], [0.739, 3.619, 21.291], [1.893, 5.577, 21.185], [9.223, 4.493, 22.855], [0.472, 1.642, 24.871], [7.493, 2.996, 21.207], [10.284, 2.112, 17.786], [8.844, 3.408, 18.588], [9.222, 5.746, 24.439], [2.014, 4.442, 19.354], [0.473, 8.33, 23.339], [2.225, 4.492, 22.86], [8.159, 1.614, 13.393], [6.697, 0.471, 13.718], [3.741, 2.363, 16.207], [0.509, 3.923, 16.92], [6.076, 5.204, 17.25], [3.309, 4.904, 16.686], [8.021, 7.149, 18.294], [0.988, 7.48, 14.053], [0.062, 7.097, 15.503], [4.936, 3.558, 16.757], [3.949, 8.779, 14.934], [1.259, 3.152, 12.087], [10.485, 1.856, 19.795], [0.933, 5.682, 13.414], [4.72, 8.893, 13.385], [6.296, 2.292, 17.038], [0.459, 1.048, 16.118], [8.185, 2.718, 14.688], [5.675, 4.186, 15.089], [6.993, 7.12, 15.559], [6.517, 9.212, 11.558], [9.453, 9.407, 16.335], [6.809, 0.664, 17.892], [5.55, 10.211, 12.622], [2.719, 7.488, 14.493], [1.807, 4.905, 17.622], [1.642, 9.471, 17.514], [7.199, 5.37, 15.225], [3.25, 10.323, 15.208], [5.933, 1.394, 19.602]]}, "structure_after_r2SCAN": {"cell_angstrom": [10.5, 10.5, 30.0], "elements": "O O O O Si O O Si O Si O Si O O O O O Si Si O O Si Si Si O Si O O O Si O O O Si Si O O O Si O Si O O Si O Si O O Si O O O O O Si O O O O O O Si O Si Si O O O Si O O Si O O Hf O O O O O Hf O Hf Hf O O O Hf Hf O Hf Hf O O Hf Hf O O O O O O O O O Hf O O Hf Hf O O O O O O O Hf O O O Hf Hf Hf O Hf Hf O O O Hf O O O Hf O O O Hf O Hf O Hf O W O O O O O O W O W Ge O O O O O O O O O O O W Ge O W O W O O", "tags": "111010101100111010101010011111110101000001110000000000011001110011110001112212122212112122222111111122121221212212112121112111222212211221112122111111111111111111111111111111", "positions_angstrom": [[2.482, 5.31, 11.391], [7.816, 8.356, 9.507], [7.117, 2.304, 12.167], [5.884, 2.443, 5.401], [0.524, 1.817, 11.423], [0.564, 1.267, 5.316], [9.407, 0.303, 14.266], [8.22, 1.629, 8.201], [8.9, 6.055, 9.216], [2.977, 5.973, 10.02], [4.979, 0.571, 7.166], [3.121, 4.092, 7.583], [5.445, 3.047, 10.47], [0.546, 9.12, 9.787], [0.819, 8.089, 12.258], [8.508, 2.124, 5.161], [9.18, 9.485, 11.549], [9.2, 8.319, 5.778], [1.631, 8.339, 8.888], [8.0, 7.351, 5.172], [4.498, 0.897, 12.014], [5.835, 0.018, 8.419], [7.954, 8.501, 11.105], [1.862, 1.843, 8.678], [3.276, 1.653, 5.532], [4.343, 8.024, 8.853], [8.059, 2.15, 9.736], [3.329, 4.811, 8.986], [10.219, 5.056, 11.216], [1.09, 4.746, 12.014], [7.617, 4.528, 10.851], [1.721, 6.82, 9.446], [7.012, 6.582, 7.449], [8.774, 5.649, 10.785], [3.934, 6.487, 6.07], [3.09, 9.023, 9.131], [9.583, 1.3, 7.398], [5.411, 6.386, 5.376], [4.66, 1.943, 6.35], [0.157, 7.94, 5.129], [6.974, 6.236, 5.848], [9.573, 1.931, 12.143], [3.152, 1.817, 9.729], [7.073, 3.029, 10.727], [1.915, 0.639, 7.586], [9.534, 1.0, 5.794], [1.792, 3.168, 7.715], [2.84, 7.321, 5.211], [8.152, 7.243, 8.409], [7.395, 0.229, 8.013], [2.162, 9.77, 5.325], [4.149, 7.168, 7.512], [7.429, 4.682, 5.529], [3.195, 5.057, 6.296], [1.643, 8.293, 5.708], [2.097, 1.727, 18.35], [4.293, 6.953, 10.093], [9.048, 9.944, 5.527], [7.467, 2.858, 7.443], [8.316, 6.989, 11.614], [5.521, 0.658, 9.804], [10.4, 10.181, 15.377], [4.41, 3.12, 7.44], [1.981, 0.748, 5.941], [4.547, 1.679, 10.552], [0.627, 1.885, 9.774], [5.603, 8.936, 8.562], [0.999, 0.288, 11.796], [7.337, 3.072, 5.835], [9.196, 7.953, 7.381], [1.437, 8.235, 7.305], [0.297, 9.371, 11.382], [4.5, 8.215, 21.335], [0.774, 6.757, 21.346], [2.444, 0.16, 24.574], [0.691, 6.559, 24.998], [8.723, 4.717, 16.484], [2.447, 9.407, 22.989], [6.864, 9.747, 16.603], [5.944, 9.414, 22.986], [9.443, 0.162, 24.572], [5.944, 6.887, 23.187], [5.7, 6.618, 20.807], [5.944, 0.164, 24.57], [4.833, 3.201, 18.699], [10.161, 8.376, 19.347], [5.944, 1.637, 23.18], [4.919, 9.674, 20.0], [7.695, 8.001, 23.47], [7.694, 4.119, 24.943], [5.943, 5.414, 24.574], [0.695, 2.747, 23.472], [4.195, 4.118, 24.946], [0.908, 9.229, 14.507], [7.983, 4.933, 18.431], [6.476, 7.867, 17.432], [9.371, 5.164, 20.129], [6.571, 4.834, 20.031], [4.012, 5.594, 21.116], [8.722, 0.724, 17.991], [0.694, 4.117, 24.943], [9.444, 6.882, 23.177], [7.572, 7.478, 21.319], [7.697, 6.561, 24.996], [5.321, 7.522, 19.072], [7.695, 2.751, 23.469], [2.444, 6.88, 23.183], [4.804, 7.811, 16.312], [4.193, 7.999, 23.473], [2.993, 0.294, 17.09], [7.694, 9.369, 24.944], [0.692, 9.366, 24.94], [4.632, 10.226, 18.038], [2.444, 1.63, 23.182], [1.355, 6.303, 17.906], [6.921, 9.379, 19.089], [4.192, 6.56, 25.002], [5.796, 2.998, 20.514], [9.445, 1.633, 23.182], [8.067, 5.186, 13.749], [3.979, 2.734, 21.298], [9.52, 3.206, 20.72], [4.193, 2.75, 23.471], [2.293, 1.858, 20.342], [3.279, 0.203, 20.401], [9.4, 7.104, 20.589], [2.443, 5.41, 24.575], [5.943, 4.165, 22.988], [4.193, 1.31, 24.998], [4.195, 9.368, 24.947], [0.314, 8.11, 17.551], [7.693, 1.311, 24.995], [9.441, 9.41, 22.986], [0.96, 3.334, 21.415], [2.14, 5.293, 21.338], [9.445, 4.159, 22.985], [0.694, 1.308, 25.001], [7.707, 2.707, 21.33], [10.482, 1.843, 17.953], [9.077, 3.163, 18.721], [9.444, 5.413, 24.569], [2.253, 4.224, 19.479], [0.695, 7.996, 23.469], [2.446, 4.159, 22.99], [8.247, 1.521, 13.447], [6.771, 0.4, 13.78], [3.887, 2.158, 16.319], [0.747, 3.628, 17.069], [6.277, 4.91, 17.379], [3.518, 4.693, 16.849], [8.144, 6.89, 18.402], [1.136, 7.396, 14.052], [0.319, 6.982, 15.56], [5.128, 3.306, 16.883], [4.134, 8.609, 14.967], [1.297, 3.119, 12.061], [10.677, 1.565, 19.952], [0.977, 5.613, 13.402], [4.9, 8.797, 13.421], [6.454, 1.998, 17.118], [0.646, 0.851, 16.242], [8.242, 2.693, 14.685], [5.836, 3.95, 15.204], [7.135, 6.831, 15.702], [6.604, 9.247, 11.544], [9.643, 9.216, 16.414], [6.982, 0.38, 17.998], [5.623, 10.173, 12.655], [2.881, 7.382, 14.421], [1.997, 4.676, 17.755], [1.852, 9.237, 17.584], [7.393, 5.099, 15.317], [3.418, 10.135, 15.283], [6.127, 1.112, 19.708]]}, "run_times": ["melt and quench of 2 cells with the learned potential PET-MAD, 64 runs (174 atoms): 2,269 to 6,109 s each on 4 vCPUs (AMD EPYC, Intel Xeon).", "r²SCAN relaxation, 127 runs (174 atoms): 127 to 1,361 s each on 16 vCPUs (AMD EPYC, Intel Xeon).", "HSE06 single point, 4 runs (174 atoms): 421 to 807 s each on 16 vCPUs (AMD EPYC, Intel Xeon)."]}